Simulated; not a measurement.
{"formula": "CrNi3Rh4", "space_group": "Pmma", "property": "Bader charges", "method": {"name": "r²SCAN, with Bader's analysis of the density", "program": "our DFT code", "known_error": "In our tests on over 100 crystals, our DFT code's and VASP's mean charges of an element differed by 0.01 e in the median, and by about 0.3 e at most, in perchlorates, where our DFT code's match a calculation with all the electrons."}, "notes": ["Sites are numbered by element in the order of the structure's list, and are given only where an element's atoms differ by 0.05 e or more.", "A Bader charge is not an oxidation state: in a salt it's usually smaller, and in an alloy it also counts how the atoms share the space.", "Our own script averages the atoms' charges, and gives any maximum of the density on a bond between two like atoms of a non-metal or metalloid to those atoms.", "Electrons between the atoms, as in an electride, count as an atom's unless the density has a maximum there.", "The remaining notes are on the crystal's structure and ground state.", "r²SCAN puts the magnetic metals Cr, Fe and Co too low in energy beside many of their compounds, so one that has been made can seem unstable, most of all where that element is among its competing phases.", "r²SCAN can give a metal moments that are too large, or that the real one lacks, and can choose the wrong order."], "caution": "The crystal's structure or ground state is in some doubt; see the notes after the results.", "structure": {"cell": {"a": 8.47, "b": 5.343, "c": 4.459}, "sites": [["Cr", "2a", 0, 0, 0], ["Ni", "2b", 0, 0.5, 0], ["Ni", "2e", 0.25, 0, 0.3512], ["Ni", "2f", 0.25, 0.5, 0.3433], ["Rh", "4h", 0, 0.2507, 0.5], ["Rh", "4k", 0.25, 0.2545, 0.8587]], "relaxed_in": "r²SCAN", "starting_structure": "a calculated one from the Alexandria database"}, "values": {"mean_charges_e": {"Cr": 0.98, "Ni": 0.13, "Rh": -0.34}, "charges_of_unlike_sites_e": {"Ni1": 0.1, "Ni2": 0.1, "Ni3": 0.18}, "mean_basin_volumes_Å3": {"Cr": 9.5, "Ni": 10.6, "Rh": 14.9}}, "ground_state": {"method": "r²SCAN", "program": "our DFT code", "energy_above_hull_meV_per_atom": 62, "magnetic_order": "ferrimagnetic"}, "notes_on_the_results": {"notes": ["The remaining notes are on the crystal's structure and ground state.", "The ground state leaves out spin–orbit coupling, which is strong on Rh, and can change or remove the moments, and with them the order and any gap."]}, "run_times": {"this_property": ["Our DFT code, r²SCAN single point with Bader charges (16 atoms, 450 k-points, spin-polarised): 2.0 min on 16 vCPUs (Intel Xeon)."]}}